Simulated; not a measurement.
{"formula": "Nb2WSe4S2", "space_group": "R3m", "property": "altermagnetism and spin splitting", "method": {"name": "r²SCAN+rVV10", "program": "dft", "known_error": "Its classing of a given order agreed with a second analysis for all 137 antiferromagnets in our tests, so it is as sure as the calculated order and structure."}, "notes": ["These values belong to the calculated collinear order, which may well not be the real one, and another order would have others.", "The values leave out spin–orbit coupling."], "caution": "The crystal's structure or ground state is in some doubt; see the notes after the results.", "values": {"is_altermagnet": false, "largest_spin_moment_within_a_sphere_μB": 0.49}, "structure": {"cell": {"a": 3.358, "c": 57.637}, "sites": [["Nb", "3a", 0, 0, 0], ["Nb", "3a", 0, 0, 0.219], ["W", "3a", 0, 0, 0.4434], ["Se", "3a", 0, 0, 0.3038], ["Se", "3a", 0, 0, 0.3629], ["Se", "3a", 0, 0, 0.8561], ["Se", "3a", 0, 0, 0.9153], ["S", "3a", 0, 0, 0.084], ["S", "3a", 0, 0, 0.1362]], "relaxed_in": "r²SCAN+rVV10", "starting_structure": "a calculated one from the Alexandria database"}, "ground_state": {"method": "r²SCAN+rVV10", "program": "dft", "energy_above_hull_meV_per_atom": 57, "magnetic_order": "antiferromagnetic"}, "notes_on_the_results": {"notes": ["In the calculated order, spins are parallel out to 3.36 Å, and opposed in all of the Nb1–Nb1 pairs at 5.81 Å and in all of the Nb2–Nb2 pairs at 5.81 Å. That leaves out the Nb atoms with smaller moments. An element's sites are numbered as they come in the structure. The real crystal's pattern can be another.", "It isn't an altermagnet, since a translation takes one spin's atoms to the other's, which makes the two spins' bands the same at every k-point. None of the orders that were searched is one.", "The remaining notes are on the crystal's structure and ground state.", "The crystal's relaxation began in space group P3m1 with 9 atoms in the primitive cell, and didn't keep that symmetry.", "DFT often gives a metal weak moments that the real one lacks, so this one's may not be real.", "The ground state's bands, in r²SCAN+rVV10, touch or overlap only slightly, and that functional can close a real gap."]}}